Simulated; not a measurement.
{"material": "amorphous SiO₂/largely crystalline HfO₂ with an oxide layer of 75% Sc and 25% Ag", "family": "dipole layers between amorphous silica and largely crystalline hafnia", "design": {"dopant": "Sc", "codopant": "Ag", "share": 25}, "added_cations_1e14_per_cm2": {"Ag": 1.81, "Sc": 5.44}, "method": "Learned potentials made this structure. NEP89 quenched the two films, and PET-MAD relaxed them, and then, with every mass set to 25 u, melted the middle of the stack at 5000 K, held it at 3200 K for 4.5 ps, cooled it to 1400 K in 9 ps and then to 100 K, and relaxed it. r²SCAN at 500 eV (PAW, Γ point, dipole correction) then relaxed it for up to 12 steps, towards 0.12 eV/Å. Atoms tagged 0 stayed where the potentials put them, and those tagged 2 moved as one body. The undoped stacks' and crystalline oxides' values were calculated beforehand in the DFT code, with the same PAW files. A threshold shift is the vacuum step of a blank, which is the same stack with a layer of HfO₂, less this stack's.", "check_against_measurements": "This method missed its check: for six elements, differences between mean shifts were 0.32 V off, where 0.25 was allowed and predicting no change gives 0.44. That supports a large change's direction, and not its size. The other quantities are unchecked. No measured shift was compared for Ag. Measured with Sc alone, in other stacks: −0.05 V for a whole film of its oxide, with fixed charge taken out (Adachi et al., ECS Transactions 11(4), 157, 2007).", "limits": "There is no silicon channel, gate metal or fixed charge, and the layer was put at the interface by hand. The potentials have no explicit long-range electrostatics. PET-MAD's energies favour large dipoles more than r²SCAN's do, so it probably exaggerates differences between layers. The slab's free faces can set its gap. The melt's height is fixed by an assumed volume for each oxide, which the added thickness mostly repeats.", "note": "This is one small glass. Its step scatters from glass to glass by 0.6 to 1.2 V, depending on the layer, so only the mean of many is a prediction. A state's shares are as the DFT code divides it among the atoms, and another division would give other shares.", "zero_of_the_shifts": "The blank only adds HfO₂ to HfO₂, which should shift nothing, yet its vacuum step lies 0.26 ± 0.05 V from that of the stack with no layer, for an unknown cause. So the zero of these shifts is unsure by about that much, and those from the blank were mostly more negative than the measured ones.", "threshold_shift_of_all_cells_V": {"mean": -0.388, "standard_error": 0.074, "cells": 125, "mean_from_the_stack_with_no_layer": -0.122}, "r2SCAN": {"vacuum_step_hafnia_less_silica_eV": -1.302, "slab_gap_eV": 3.403, "highest_filled_state_shares": {"O": 0.93, "Si": 0.0, "Hf": 0.05, "Sc": 0.02, "Ag": 0.0}, "lowest_empty_state_shares": {"O": 0.42, "Si": 0.02, "Hf": 0.14, "Sc": 0.09, "Ag": 0.33}, "threshold_shift_V": -0.594, "largest_force_left_eV_per_angstrom": 0.108, "dopants": {"Ag": {"effective_coordination_number": 4.14, "oxygen_bond_angstrom": 2.402, "share_of_its_oxygens_on_Si": 0.67, "share_of_its_oxygens_on_Hf": 0.33}, "Sc": {"effective_coordination_number": 4.68, "oxygen_bond_angstrom": 2.041, "share_of_its_oxygens_on_Si": 0.33, "share_of_its_oxygens_on_Hf": 0.78}}, "Si_O_Si_bridges": 39, "oxygens_on_one_Si": 18, "O_O_bonds": 0}, "structure_from_the_learned_potentials": {"cell_angstrom": [10.5, 10.5, 29.0], "elements": "O O O O Si Si O Si Si Si Si O O Si O O O O Si O O O Si O O O Si Si O Si Si Si Si O O O O Si O O O Si O Si O O O O Si O O O O O O Si Si O Si O O O O O Si O O O O Si O O Hf O O O O O O O O O O O O O O Hf O Hf O Hf O O Hf O O O O O Hf Hf O Hf O O O O O Hf O Hf Hf Hf O Hf O Hf O Hf O O O O O O Hf Hf Hf O Hf O O O Hf Hf Hf O O O O Hf Hf O Sc O Ag O Sc O Sc Ag O O Sc Sc Sc O O O O O", "tags": "111001101011111101001001001001000101011101111011100000110100111010100101112111121122211222112212121121212222222112221212121211122212112121121112111111111111111111", "positions_angstrom": [[0.767, 3.804, 11.128], [9.391, 6.538, 15.493], [4.606, 2.516, 16.012], [1.158, 9.436, 7.476], [10.282, 9.322, 8.282], [7.986, 5.995, 14.802], [1.125, 9.245, 12.007], [3.871, 9.848, 6.79], [10.086, 2.679, 11.426], [7.702, 5.45, 6.742], [3.966, 0.108, 9.675], [3.027, 5.162, 11.886], [0.98, 6.543, 10.877], [0.547, 7.637, 12.026], [7.856, 9.618, 12.985], [6.316, 1.961, 12.601], [6.388, 6.367, 6.543], [0.267, 1.262, 10.889], [8.786, 3.986, 9.135], [4.925, 8.612, 6.62], [10.176, 4.885, 9.158], [4.45, 1.598, 9.112], [5.206, 7.167, 7.304], [8.718, 4.28, 17.886], [5.641, 7.363, 8.868], [8.546, 9.056, 5.702], [7.943, 8.122, 12.421], [4.771, 2.083, 7.599], [7.656, 3.997, 6.008], [1.017, 5.058, 10.051], [1.164, 9.407, 5.864], [3.706, 4.853, 8.199], [9.131, 0.048, 6.106], [4.641, 4.884, 9.528], [3.899, 6.18, 7.263], [5.44, 4.3, 11.821], [9.299, 10.493, 7.735], [5.426, 3.212, 13.013], [2.144, 1.932, 15.445], [7.49, 7.038, 13.625], [9.624, 7.906, 7.822], [1.064, 10.383, 10.797], [0.842, 7.812, 17.707], [1.058, 2.261, 16.654], [5.028, 9.568, 10.384], [0.422, 7.996, 5.456], [3.944, 2.45, 13.423], [7.054, 8.003, 11.071], [4.417, 5.322, 11.098], [3.931, 3.467, 7.367], [6.352, 2.299, 7.466], [4.395, 0.877, 6.556], [0.125, 0.099, 5.399], [2.744, 9.601, 5.606], [5.855, 4.072, 14.319], [3.42, 2.787, 14.918], [9.46, 7.758, 6.186], [9.446, 7.689, 12.016], [7.792, 2.586, 6.813], [8.871, 6.288, 5.966], [8.508, 4.519, 14.466], [9.466, 2.174, 12.818], [8.752, 3.224, 10.562], [8.246, 1.367, 5.823], [5.599, 8.007, 10.359], [8.867, 2.793, 8.024], [2.631, 0.26, 10.59], [2.251, 5.004, 8.898], [7.91, 5.144, 8.348], [4.684, 7.914, 16.548], [3.472, 9.816, 8.378], [0.182, 9.445, 9.808], [10.266, 4.528, 15.472], [8.427, 7.759, 18.09], [1.554, 9.492, 23.598], [0.533, 2.524, 19.673], [3.689, 0.37, 17.7], [6.945, 5.96, 16.071], [8.57, 5.917, 19.938], [6.796, 5.994, 23.601], [5.889, 7.854, 17.713], [7.35, 0.962, 15.33], [1.868, 7.741, 21.782], [9.611, 9.497, 23.549], [9.608, 6.001, 23.556], [10.124, 2.398, 15.834], [3.235, 6.093, 19.858], [5.648, 0.744, 23.17], [4.398, 4.251, 21.588], [8.24, 5.997, 22.079], [5.805, 9.436, 19.781], [7.414, 5.934, 18.241], [4.398, 0.744, 21.583], [7.124, 4.246, 21.785], [0.513, 7.915, 15.631], [7.123, 0.745, 21.785], [3.282, 4.385, 15.015], [4.354, 6.004, 23.546], [1.355, 6.014, 15.931], [0.599, 5.776, 19.22], [5.652, 4.245, 23.173], [7.328, 9.459, 18.508], [7.122, 7.746, 21.788], [4.619, 4.19, 19.444], [1.871, 0.744, 21.781], [9.65, 0.745, 21.595], [9.61, 2.495, 23.55], [6.797, 9.496, 23.601], [1.869, 4.248, 21.776], [2.986, 9.493, 22.065], [4.355, 9.496, 23.538], [9.946, 4.157, 19.526], [4.597, 7.716, 19.541], [0.406, 0.743, 23.176], [9.65, 4.248, 21.596], [5.648, 7.745, 23.174], [3.384, 2.504, 19.888], [0.406, 4.244, 23.177], [3.237, 9.451, 19.851], [0.404, 7.742, 23.18], [8.578, 9.53, 20.008], [1.552, 5.99, 23.599], [0.87, 0.912, 17.551], [1.553, 2.497, 23.592], [0.596, 9.624, 19.434], [5.827, 2.517, 19.67], [10.058, 0.837, 19.548], [2.989, 5.995, 22.068], [8.238, 9.496, 22.077], [4.356, 2.496, 23.537], [2.042, 5.909, 17.864], [6.797, 2.495, 23.597], [3.436, 7.836, 17.702], [1.949, 9.288, 15.917], [8.24, 2.495, 22.076], [4.595, 0.825, 19.479], [2.987, 2.497, 22.063], [8.509, 2.489, 19.95], [1.102, 3.791, 17.225], [9.651, 7.742, 21.595], [3.698, 4.759, 17.696], [5.138, 4.745, 16.036], [2.066, 9.624, 17.982], [4.398, 7.744, 21.585], [2.228, 5.488, 13.67], [4.726, 6.94, 11.216], [7.342, 8.885, 15.358], [4.436, 6.632, 15.648], [5.293, 0.666, 16.243], [5.013, 9.242, 15.696], [9.166, 0.646, 16.095], [2.051, 10.143, 13.912], [5.833, 6.02, 19.557], [0.776, 4.297, 13.898], [9.993, 7.742, 19.446], [7.316, 2.533, 18.375], [7.85, 1.112, 13.288], [9.585, 9.326, 15.551], [8.663, 0.654, 18.006], [6.143, 4.186, 17.795], [6.211, 0.709, 17.962], [1.094, 7.268, 13.537]]}, "structure_after_r2SCAN": {"cell_angstrom": [10.5, 10.5, 29.0], "elements": "O O O O Si Si O Si Si Si Si O O Si O O O O Si O O O Si O O O Si Si O Si Si Si Si O O O O Si O O O Si O Si O O O O Si O O O O O O Si Si O Si O O O O O Si O O O O Si O O Hf O O O O O O O O O O O O O O Hf O Hf O Hf O O Hf O O O O O Hf Hf O Hf O O O O O Hf O Hf Hf Hf O Hf O Hf O Hf O O O O O O Hf Hf Hf O Hf O O O Hf Hf Hf O O O O Hf Hf O Sc O Ag O Sc O Sc Ag O O Sc Sc Sc O O O O O", "tags": "111001101011111101001001001001000101011101111011100000110100111010100101112111121122211222112212121121212222222112221212121211122212112121121112111111111111111111", "positions_angstrom": [[0.823, 3.859, 11.122], [9.715, 6.651, 15.275], [4.966, 2.554, 15.842], [1.158, 9.436, 7.476], [10.282, 9.322, 8.282], [8.335, 6.038, 14.596], [1.187, 9.293, 11.971], [3.871, 9.848, 6.79], [10.181, 2.71, 11.394], [7.702, 5.45, 6.742], [3.998, 0.107, 9.664], [3.18, 5.119, 11.826], [1.129, 6.581, 10.789], [0.699, 7.668, 11.939], [8.044, 9.597, 12.824], [6.539, 1.984, 12.25], [6.388, 6.367, 6.543], [0.333, 1.312, 10.786], [8.786, 3.986, 9.135], [4.925, 8.612, 6.62], [10.174, 4.899, 9.162], [4.45, 1.598, 9.112], [5.206, 7.167, 7.304], [9.245, 4.404, 17.552], [5.641, 7.363, 8.868], [8.546, 9.056, 5.702], [8.102, 8.103, 12.256], [4.771, 2.083, 7.599], [7.656, 3.997, 6.008], [1.038, 5.085, 10.022], [1.164, 9.407, 5.864], [3.706, 4.853, 8.199], [9.131, 0.048, 6.106], [4.689, 4.906, 9.479], [3.899, 6.18, 7.263], [5.666, 4.399, 11.704], [9.299, 10.493, 7.735], [5.72, 3.232, 12.81], [2.498, 2.009, 15.286], [7.695, 7.013, 13.446], [9.624, 7.906, 7.822], [1.104, 10.415, 10.757], [1.274, 7.873, 17.503], [1.481, 2.348, 16.542], [5.082, 9.587, 10.365], [0.422, 7.996, 5.456], [4.264, 2.468, 13.261], [7.164, 8.013, 10.943], [4.549, 5.356, 11.046], [3.931, 3.467, 7.367], [6.352, 2.299, 7.466], [4.395, 0.877, 6.556], [0.125, 0.099, 5.399], [2.744, 9.601, 5.606], [6.268, 3.999, 14.13], [3.779, 2.844, 14.757], [9.46, 7.758, 6.186], [9.602, 7.66, 11.877], [7.792, 2.586, 6.813], [8.871, 6.288, 5.966], [8.888, 4.568, 14.308], [9.652, 2.155, 12.811], [8.811, 3.228, 10.571], [8.246, 1.367, 5.823], [5.664, 8.033, 10.333], [8.867, 2.793, 8.024], [2.68, 0.273, 10.593], [2.251, 5.004, 8.898], [7.91, 5.144, 8.348], [5.102, 7.955, 16.283], [3.472, 9.816, 8.378], [0.199, 9.469, 9.8], [10.564, 4.604, 15.424], [8.876, 7.82, 17.846], [2.065, 9.554, 23.331], [1.009, 2.573, 19.489], [4.15, 0.386, 17.455], [7.32, 5.998, 15.875], [9.049, 5.953, 19.673], [7.308, 6.056, 23.334], [6.321, 7.941, 17.438], [7.642, 1.018, 15.062], [2.38, 7.804, 21.514], [10.123, 9.559, 23.281], [10.119, 6.063, 23.288], [10.516, 2.487, 15.798], [3.715, 6.168, 19.603], [6.16, 0.806, 22.902], [4.91, 4.313, 21.321], [8.752, 6.059, 21.812], [6.293, 9.498, 19.526], [7.878, 5.996, 17.996], [4.91, 0.806, 21.316], [7.636, 4.308, 21.518], [0.867, 7.992, 15.448], [7.634, 0.807, 21.518], [3.683, 4.44, 14.842], [4.866, 6.066, 23.279], [1.697, 6.068, 15.757], [1.085, 5.859, 19.039], [6.164, 4.308, 22.906], [7.797, 9.534, 18.24], [7.634, 7.808, 21.52], [5.115, 4.227, 19.19], [2.383, 0.806, 21.514], [10.162, 0.807, 21.328], [10.122, 2.557, 23.283], [7.309, 9.558, 23.334], [2.38, 4.31, 21.508], [3.498, 9.555, 21.798], [4.867, 9.558, 23.271], [10.452, 4.209, 19.253], [5.068, 7.782, 19.274], [0.917, 0.806, 22.909], [10.161, 4.31, 21.329], [6.16, 7.807, 22.906], [3.88, 2.56, 19.616], [0.918, 4.306, 22.909], [3.721, 9.499, 19.597], [0.915, 7.804, 22.912], [9.056, 9.621, 19.731], [2.064, 6.052, 23.332], [1.375, 0.987, 17.421], [2.065, 2.559, 23.325], [1.068, 9.673, 19.226], [6.326, 2.552, 19.422], [10.528, 0.891, 19.267], [3.5, 6.057, 21.8], [8.75, 9.558, 21.81], [4.867, 2.558, 23.27], [2.502, 5.965, 17.663], [7.308, 2.557, 23.33], [3.869, 7.883, 17.445], [2.32, 9.347, 15.681], [8.752, 2.557, 21.808], [5.08, 0.872, 19.214], [3.499, 2.559, 21.796], [8.997, 2.567, 19.648], [1.553, 3.869, 17.139], [10.162, 7.804, 21.328], [4.162, 4.816, 17.473], [5.558, 4.769, 15.818], [2.51, 9.672, 17.758], [4.909, 7.806, 21.318], [2.483, 5.527, 13.623], [4.816, 6.976, 11.222], [7.754, 8.915, 15.209], [4.848, 6.659, 15.403], [5.672, 0.696, 16.0], [5.405, 9.28, 15.417], [9.505, 0.765, 15.734], [2.413, 10.345, 13.733], [6.31, 6.09, 19.297], [1.114, 4.252, 13.893], [10.462, 7.805, 19.204], [7.78, 2.568, 18.092], [7.997, 1.086, 13.027], [9.972, 9.435, 15.289], [9.122, 0.705, 17.684], [6.619, 4.216, 17.564], [6.657, 0.77, 17.695], [1.32, 7.292, 13.408]]}, "run_times": ["melt and quench of 2 cells with the learned potential PET-MAD, 64 runs (162 atoms): 1,986 to 4,595 s each on 4 vCPUs (AMD EPYC, Intel Xeon).", "r²SCAN relaxation, 125 runs (162 atoms): 136 to 668 s each on 16 vCPUs (AMD EPYC, Intel Xeon).", "HSE06 single point, 4 runs (162 atoms): 524 to 683 s each on 16 vCPUs (AMD EPYC)."]}